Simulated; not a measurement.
{"formula": "Ba2PdOsO6", "space_group": "C2/m", "property": "band gap", "method": {"name": "HSE06, without phonons or spin–orbit coupling", "program": "dft", "known_error": "In our one test on a magnet of a 4d or 5d metal HSE06's gap was about 2 eV wider than the measured one, and in 44 magnetic insulators of 3d metals it missed by 0.7 eV on average."}, "notes": ["Whether the gap is direct is judged in the zone of the magnetic cell, which is twice as large as the crystal's primitive cell and folds its bands.", "HSE06 with spin–orbit coupling isn't set up here for magnets.", "Spin–orbit coupling, which is left out, may change this gap.", "An atomic sphere holds only a third to three quarters of a 4d or 5d ion's spin.", "The remaining notes are on the crystal's structure and ground state.", "Without a U, r²SCAN can turn an insulating oxide or halide with moments into a metal.", "The magnetic orders were compared without spin–orbit coupling, which is strong on Os, and can change which is lowest.", "r²SCAN can give a metal moments that are too large, or that the real one lacks, and can choose the wrong order."], "caution": "Some of these results are doubtful; see the notes after them.", "structure": {"cell": {"a": 11.032, "b": 5.43, "c": 5.235, "beta": 109.92}, "sites": [["Ba", "4i", 0.2315, 0, 0.7192], ["Pd", "2a", 0, 0, 0], ["Os", "2d", 0, 0.5, 0.5], ["O", "4i", 0.3227, 0, 0.2526], ["O", "8j", 0.0539, 0.2518, 0.3025]], "relaxed_in": "r²SCAN", "starting_structure": "a calculated one from the Alexandria database"}, "values": {"band_gap_eV": 1.05, "gap_type": "indirect", "least_direct_gap_eV": 1.23, "band_gap_with_spin_orbit_eV": null, "sizes_of_the_largest_moments_within_atomic_spheres_μB": {"Os": 0.87, "O": 0.2}}, "ground_state": {"method": "r²SCAN", "program": "dft", "energy_above_hull_meV_per_atom": 47, "band_gap_eV": 0.0, "band_gap_with_spin_orbit_eV": 0.0, "magnetic_order": "antiferromagnetic"}, "notes_on_the_results": {"notes": ["HSE06 can hold up moments and open a false gap in a compound of a 4d or 5d metal that is really a metal, as many ruthenates and molybdates are.", "The structure was relaxed as a metal's, since r²SCAN leaves it no gap."]}, "run_times": {"this_property": ["HSE06 single point with band energies, 2 runs (20 atoms, 64 k-points, spin-polarised): 3.3 min (bands at 4 k-points) and 5.4 min (bands at 5 k-points) on 16 vCPUs (Intel Xeon)."]}}